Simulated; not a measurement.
{"formula": "Ca3Cr2O7", "space_group": "I4/mmm", "property": "refractive index and optical absorption", "method": {"name": "r²SCAN+U by independent particles, moved to HSE06's gap, without excitons, local fields, phonons or spin–orbit coupling", "program": "dft", "known_error": "We have no test on magnets, and in our tests on 54 other crystals with direct gaps over 1.2 eV, it missed the refractive index measured below the gap by 3% on average."}, "notes": ["HSE06 can hold up moments and open a false gap in a compound that is really a metal, as many with one d electron or a mixed valence are.", "The onsets share the error of HSE06's gap. In our tests on 44 magnetic insulators of 3d metals, HSE06 missed the measured gap, mostly an edge of absorption, by 0.7 eV on average, and was usually too wide.", "The remaining notes are on the crystal's structure and ground state.", "r²SCAN+U can choose the wrong magnetic order, or give one to a crystal that really has none."], "caution": "Some of these results are doubtful; see the notes after them.", "structure": {"cell": {"a": 3.781, "c": 18.906}, "sites": [["Ca", "2a", 0, 0, 0], ["Ca", "4e", 0, 0, 0.1821], ["Cr", "4e", 0, 0, 0.401], ["O", "2b", 0, 0, 0.5], ["O", "4e", 0, 0, 0.3024], ["O", "8g", 0, 0.5, 0.0973]], "relaxed_in": "r²SCAN+U (U = 1 eV on Cr)", "starting_structure": "a guess, made by putting other elements into a known structure and scaling its cell"}, "values": {"refractive_index_at_long_wavelengths": 2.37, "electronic_permittivity": 5.59, "refractive_index_at_589_nm": 2.67, "refractive_index_at_589_nm_by_polarisation": {"across c": 2.33, "along c": 3.25}, "birefringence_at_long_wavelengths": 0.464, "birefringence_at_589_nm": 0.929, "abbe_number": null, "onset_of_direct_absorption_at_1_per_μm_eV": 2.58, "onset_above_band_gap_eV": 0.28, "onset_of_direct_absorption_at_10_per_μm_eV": 2.63, "direct_absorption_at_589_nm_per_μm": 0, "efficiency_of_an_ideal_solar_cell_0.5_μm_thick_by_direct_absorption_percent": 10.1}, "ground_state": {"method": "r²SCAN+U", "program": "dft", "energy_above_hull_meV_per_atom": 56, "magnetic_order": "antiferromagnetic", "kind_of_order_is_decided_in_this_method": false}, "notes_on_the_results": {"notes": ["Every transition is moved up by 1.77 eV, which makes the least direct gap 2.36 eV, as in HSE06. The band gap in HSE06 is 2.31 eV, and without phonons nothing is absorbed between the two.", "The transition across r²SCAN+U's least direct gap is forbidden or nearly so: its Kane energy 2|p|²/m is under 0.01 eV. No transition at that point up to 3.0 eV higher has a mean Kane energy of 1 eV.", "Some polarisation reaches 1 per μm at 2.46 eV, and at 2.62 eV all of them do, a spread of 0.16 eV. By axis, it is first reached at 2.62 eV across c and 2.46 eV along c. In between, the strongest absorption falls back to 1.0 per μm, at 2.55 eV.", "Up to 9 eV, the mean ε₂, smoothed, has peaks of 10 at 2.7 eV, 4.4 at 3.9 eV and 5.4 at 5.9 eV.", "The mean index rises by 0.8488 from 656 to 486 nm, for an Abbe number of 2.0, which doesn't count, since the crystal absorbs at or near those wavelengths.", "Sunlight (AM1.5G) offers 8.9 mA/cm² above the band gap of 2.31 eV, of which a film 500 nm thick on a mirror, with no reflection at its front, absorbs 5.5 by direct transitions. With only the radiative loss of a perfect absorber with that gap, a film's efficiency would be 10.1%. That is as uncertain as the absorption near the edge.", "The shift exceeds the gap that it corrects, so the strength of the absorption near the edge is uncertain. Where that absorption is strong, the index is uncertain too, even at long wavelengths. In a magnet one shift for all transitions is crude, and those within an ion's own shell, which colour many such crystals, are missing.", "The remaining notes are on the crystal's structure and ground state.", "Another structure of this formula, one from Alexandria in space group Cmc2_1, lies 21 meV per atom below the crystal.", "The magnetic order is undecided, since a last start reached a state below the one that is given, and no other orders were tried there.", "Relaxed from bonds that are long and short in turn from ion to ion, which the starting structure's symmetry forbids, the crystal reaches a state with parallel spins that lies 61 meV per Cr below the state that is given, with a gap of about 0.5 eV. That shifts atoms by up to 0.36 Å, and the gain includes any tilts or other moves that come with it. So it would distort, and the values are the undistorted crystal's.", "In our tests on oxides of tetravalent or pentavalent Cr, so narrow a gap in r²SCAN with a U was typically a quarter of HSE06's. So it may be several times too narrow, though the only one that we could set against measurement was too wide."]}, "run_times": {"this_property": ["HSE06 single point with band energies (24 atoms, 36 k-points, bands at 6 k-points, spin-polarised): 2.1 min on 16 vCPUs (AMD EPYC).", "r²SCAN+U single point with independent-particle optics, 2 runs (24 atoms, 189 k-points, spin-polarised): 47 s (1 k-point for the optics, 80 empty bands) and 22 min (113 empty bands) on 16 vCPUs (AMD EPYC).", "Together these used 6.6 vCPU-hours."]}}